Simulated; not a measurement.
{"formula": "La3AuGe3", "space_group": "Imm2", "property": "magnetic ground state among collinear orders", "method": {"name": "r²SCAN", "program": "dft", "known_error": "On metals with no moment on V to Ni or in an f shell in our tests, it told rightly whether a magnet has a net moment or is an antiferromagnet in 4 of 7, gave moments to 7 of 18 that have no magnetic order, and made weak magnets' moments several times too large. Its competing phases and elements may have used any of our builds. Put on one zero, their energies agreed within 0.13 meV per atom in nine of ten, but about one magnetic run in fifty ended in another state."}, "notes": ["The moments are spins alone, and a site's is that within a sphere whose radius is about 0.4 of its atom's shortest bond.", "A label such as La1 counts that element's sites, in the structure's order.", "The values with spin–orbit coupling rest on a further run, with no atom moved and the spins started along c. All the others leave it out."], "caution": "Some of these results are doubtful; see the notes after them.", "values": {"magnetic_order": "antiferromagnetic", "kind_of_order_is_decided_in_this_method": true, "net_moment_μB_per_formula_unit": 0.0, "site_moments_μB": {"La1": [0.14, -0.14], "La2": [0.18, -0.18], "La3": [0.08, -0.08]}, "with_spin_orbit": {"sizes_of_spin_moments_μB": {"La": {"from": 0.07, "to": 0.18}}}, "without_it_on_the_same_k_points": {"sizes_of_spin_moments_μB": {"La": {"from": 0.08, "to": 0.19}}}, "list_of_orders": [{"order": "the ground state's order (spins opposed in none of the La2–La2 pairs at 4.28 Å and all at 10.06 Å)", "energy_meV_per_magnetic_atom": -6.1}, {"order": "parallel spins (0.1 μB on La)", "energy_meV_per_magnetic_atom": 0}, {"order": "spins opposed in half of the La2–La2 pairs at 4.28 Å and 3/4 at 10.06 Å (0.2 μB on only half of the La)", "energy_meV_per_magnetic_atom": 4.7}, {"order": "no moments", "energy_meV_per_magnetic_atom": 26}]}, "structure": {"cell": {"a": 4.277, "b": 4.449, "c": 19.156}, "sites": [["La", "2a", 0, 0, 0], ["La", "2a", 0, 0, 0.368], ["La", "2b", 0, 0.5, 0.6813], ["Au", "2b", 0, 0.5, 0.2494], ["Ge", "2a", 0, 0, 0.5385], ["Ge", "2a", 0, 0, 0.8278], ["Ge", "2b", 0, 0.5, 0.1187]], "relaxed_in": "r²SCAN", "starting_structure": "a calculated one from the Alexandria database"}, "ground_state": {"method": "r²SCAN", "program": "dft", "energy_above_hull_meV_per_atom": 46}, "notes_on_the_results": {"notes": ["By their coarse meshes of k-points, the list's energies can be several meV off.", "Spins are parallel out to 6.17 Å, and opposed in all of the La1–La2 pairs at 7.05 Å and in none at 7.25 Å. The spins form (001) layers 2.5 to 7.0 Å apart, two up and two down. Only some starts reach its moments, and DFT often gives such a metal moments that the real one lacks, so this one's may not be real.", "This is the lowest state found from eight collinear starts. The list's distances and energies, per magnetic atom, are from rougher runs with fewer k-points, on the structure relaxed from parallel spins. With the full k-points, and relaxed only where that promised a gain, this state lies 6.5 meV per magnetic atom below parallel spins. Relaxing this order promised next to no gain, so its structure is the one to which the parallel start relaxed. The atoms that count as magnetic here are 2/3 of the La."]}}